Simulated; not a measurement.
{"formula": "BaSi2S5", "space_group": "Fd-3m", "property": "electric field gradients and quadrupole couplings", "method": {"name": "r²SCAN+rVV10", "program": "dft", "known_error": "In our tests on 74 crystals, 83 quadrupole couplings of various elements lay typically 10% from the measured ones, and within 25% four times in five, though small ones can be far off."}, "notes": ["The gradients are for atoms at rest. Vzz is the tensor's principal value of largest size. A coupling is the size of eQVzz/h, for the isotope's tabulated quadrupole moment Q (Stone, IAEA, INDC(NDS)-0833, 2021). A site's number counts its element's sites in the structure's order.", "The remaining notes are on the crystal's structure and ground state.", "The gap in r²SCAN+rVV10 is typically 20 to 30% too narrow, by our tests."], "structure": {"origin_choice": 2, "cell": {"a": 14.706}, "sites": [["Ba", "16c", 0, 0, 0], ["Si", "32e", 0.2928, 0.2928, 0.2928], ["S", "32e", 0.2117, 0.2117, 0.2117], ["S", "48f", 0.4548, 0.125, 0.125]], "relaxed_in": "r²SCAN+rVV10", "starting_structure": "a guess, made by putting other elements into another crystal's structure, and relaxing or resizing it with learned potentials"}, "values": {"sites": {"Ba": {"Vzz_1e21_V_per_m2": -12.3, "asymmetry": 0.0, "isotope": "137Ba", "quadrupole_coupling_size_MHz": 70.1, "highest_NQR_line_MHz": 35.0}, "Si": {"Vzz_1e21_V_per_m2": -1.89, "asymmetry": 0.0}, "S1": {"Vzz_1e21_V_per_m2": 11.2, "asymmetry": 0.0, "Vzz_axis": "along ⟨111⟩ (towards a neighbouring Si)", "isotope": "33S", "quadrupole_coupling_size_MHz": 18.8, "highest_NQR_line_MHz": 9.4}, "S2": {"Vzz_1e21_V_per_m2": -14.8, "asymmetry": 0.43, "Vzz_axis": "along ⟨110⟩", "isotope": "33S", "quadrupole_coupling_size_MHz": 24.8, "highest_NQR_line_MHz": 12.8}}}, "ground_state": {"method": "r²SCAN+rVV10", "program": "dft", "energy_above_hull_meV_per_atom": 0, "magnetic_order": "none"}, "notes_on_the_results": {"notes": ["By Löwdin's projections, S1's p orbital along the axis of Vzz holds 1.33 electrons, and the two across it 1.71 each on average; S2's p orbital along the axis of Vzz holds 1.81 electrons, and the two across it 1.40 each on average. These counts move charge from anions to cations, so they compare only between sites with like neighbours, and to about 0.03 electron. In our tests such counts followed large changes of a gradient, but not always those of about 10%."]}, "run_times": {"this_property": ["r²SCAN+rVV10 single point with electric field gradients (32 atoms, 4×4×4 k-mesh): 14 s on 16 vCPUs (AMD EPYC).", "r²SCAN+rVV10 single point (32 atoms, 4×4×4 k-mesh): 16 s on 16 vCPUs (AMD EPYC).", "Together these used 8.0 vCPU-minutes."]}}